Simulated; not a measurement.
{"formula": "Na2Ti6O13", "space_group": "C2/m", "property": "relaxed structure and ground state", "method": {"name": "r²SCAN", "program": "ABINIT 10.8.3", "in_general": "The crystal is relaxed with density functional theory in ABINIT, a plane-wave PAW code, using r²SCAN, a meta-GGA functional, with spin. DFT starts from a learned potential's guess (PET-MAD or PET-OMat) where that lies near the starting structure, and from the starting structure too where the guess goes far. A few collinear magnetic orders are tried wherever a moment survives, and the relaxation keeps the starting symmetry unless such an order lowers it. All this is at 0 K, for perfectly ordered crystals, without zero-point energy, spin–orbit coupling, a Hubbard U or long-range dispersion forces. ABINIT's PAW files are the JTH set, which was made with PBE.", "caveats": ["With this program's PAW files, the formation energies of some oxides, nitrides and fluorides lay 0.04 to 0.07 eV per atom from another program's in tests."]}, "structure": {"cell": {"a": 15.147, "b": 3.733, "c": 9.215, "beta": 98.94}, "sites": [["Na", "4i", 0.4619, 0, 0.2675], ["Ti", "4i", 0.1147, 0, 0.0955], ["Ti", "4i", 0.1656, 0, 0.4356], ["Ti", "4i", 0.2272, 0, 0.7699], ["O", "2a", 0, 0, 0], ["O", "4i", 0.0701, 0, 0.2921], ["O", "4i", 0.1265, 0, 0.6145], ["O", "4i", 0.1628, 0, 0.913], ["O", "4i", 0.2405, 0, 0.2462], ["O", "4i", 0.2973, 0, 0.571], ["O", "4i", 0.3559, 0, 0.8819]], "relaxed_in": "r²SCAN", "starting_structure": "a measured one from the Crystallography Open Database", "before_relaxation": {"space_group": "C2/m", "cell": {"a": 15.11, "b": 3.744, "c": 9.169, "beta": 98.98}, "sites": [["Na", "4i", 0.4611, 0, 0.2658], ["Ti", "4i", 0.1144, 0, 0.0973], ["Ti", "4i", 0.1663, 0, 0.4364], ["Ti", "4i", 0.228, 0, 0.7709], ["O", "2a", 0, 0, 0], ["O", "4i", 0.0705, 0, 0.2924], ["O", "4i", 0.1266, 0, 0.6141], ["O", "4i", 0.1637, 0, 0.9132], ["O", "4i", 0.24, 0, 0.2447], ["O", "4i", 0.297, 0, 0.5713], ["O", "4i", 0.3567, 0, 0.883]]}}, "values": {"volume_Å3_per_atom": 12.25, "density_g_per_cm3": 3.49, "formation_energy_eV_per_atom": -3.145, "band_gap_eV": 3.44, "least_direct_gap_eV": 3.45, "magnetic_order": "none"}, "measured": ["Measured at an unlisted temperature: a = 15.110 Å, b = 3.744 Å, c = 9.169 Å and β = 98.98° (Kataoka et al., Chemistry of Materials, 2011; COD 4000748). The relaxed volume is 0.5% larger. In the measured cell, the relaxed fractional coordinates put every atom within 0.02 Å of its measured place."], "notes_on_the_results": {"notes": ["Relaxed Na₂Ti₆O₁₃: space group C2/m, 21 atoms in the primitive cell, 12.25 Å³ per atom, 3.49 g/cm³", "Neighbours: Na has 10 O (4 at 2.47 to 2.63 and 6 at 2.97 to 3.33 Å) [2 more O at 3.66 to 3.72 Å]. Ti1, Ti2 and Ti3 have 6 O at 1.76 to 2.26 Å [TiO₆ octahedron, uneven bonds, angles 76 to 109°]. O1 has 2 Ti at 1.82 Å (180° apart) and 4 Na at 3.21 Å. O2 has 2 Ti at 1.80 and 2.03 Å (108° apart) and 2 Na at 2.47 Å. O3 has 2 Ti at 1.84 and 1.92 Å (110° apart) and 2 Na at 2.63 Å. O4 has 2 Ti at 1.76 and 1.93 Å (169° apart) and 2 Na at 2.97 Å. O5 has 4 Ti (2 at 1.94, 1 at 2.18 and 1 at 2.22 Å, the nearest two 148° apart). O6 has 4 Ti (2 at 1.95, 1 at 2.18 and 1 at 2.26 Å). O7 has 3 Ti (2 at 1.92 and 1 at 2.06 Å). The shortest Ti–Ti distance is 3.08 Å, Na–Ti 3.39 Å and Na–Na 3.73 Å.", "Formation energy: −3.145 eV per atom, from bcc Na (space group Im-3m), ω-Ti (space group P6/mmm, lower in r²SCAN than its usual form) and O₂ molecules.", "Magnetism: no moments survive from a start with parallel spins.", "Band gap (r²SCAN): 3.44 eV, indirect, from a point near k = (0.38, 0.42, −0.2) to a point near k = (1, 0.33, 0). The least direct gap is 3.45 eV, at a point near k = (1, 0.34, 0). Here k is in the reciprocal axes of the conventional cell."]}, "run_times": {"this_calculation": ["ABINIT, r²SCAN single point, 2 runs (21 atoms): 11 min (25 k-points, spin-polarised, light settings) and 12 min (80 k-points) on 16 vCPUs (AMD EPYC).", "The learned potential PET-OMat, finite-difference Hessian to precondition DFT's relaxation (21 atoms): 12 s on 4 vCPUs (AMD EPYC).", "ABINIT, r²SCAN relaxation (21 atoms, 25 k-points, 4 steps): 19 min on 16 vCPUs (AMD EPYC).", "ABINIT, r²SCAN single point with band energies (21 atoms, 48 k-points, bands at 122 k-points): 22 min on 16 vCPUs (AMD EPYC).", "Together these used 17 vCPU-hours."]}}